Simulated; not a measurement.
{"formula": "FeNiPt2", "space_group": "P4/mmm", "property": "Bader charges", "method": {"name": "r²SCAN, with Bader's analysis of the density", "program": "our DFT code", "known_error": "In our tests on over 100 crystals, our DFT code's and VASP's mean charges of an element differed by 0.01 e in the median, and by about 0.3 e at most, in perchlorates, where our DFT code's match a calculation with all the electrons."}, "notes": ["A Bader charge is not an oxidation state: in a salt it's usually smaller, and in an alloy it also counts how the atoms share the space.", "Our own script averages the atoms' charges, and gives any maximum of the density on a bond between two like atoms of a non-metal or metalloid to those atoms.", "Electrons between the atoms, as in an electride, count as an atom's unless the density has a maximum there.", "The values leave out spin–orbit coupling.", "The remaining notes are on the crystal's structure and ground state.", "r²SCAN can give a metal moments that are too large, or that the real one lacks, and can choose the wrong order."], "structure": {"cell": {"a": 3.855, "c": 3.641}, "sites": [["Fe", "1a", 0, 0, 0], ["Ni", "1c", 0.5, 0.5, 0], ["Pt", "2e", 0, 0.5, 0.5]], "relaxed_in": "r²SCAN", "starting_structure": "a calculated one from the Materials Project"}, "values": {"mean_charges_e": {"Fe": 0.93, "Ni": 0.31, "Pt": -0.62}, "mean_basin_volumes_Å3": {"Fe": 9.6, "Ni": 10.4, "Pt": 17.1}}, "ground_state": {"method": "r²SCAN", "program": "our DFT code", "energy_above_hull_meV_per_atom": 0, "magnetic_order": "ferromagnetic"}, "run_times": {"this_property": ["Our DFT code, r²SCAN single point with Bader charges (4 atoms, 3,744 k-points, spin-polarised): 63 s on 4 vCPUs (AMD EPYC)."]}}